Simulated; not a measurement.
{"formula": "Mg(NO3)2", "space_group": "Pa-3", "property": "lattice thermal conductivity", "of": {"temperature_K": 600}, "method": {"name": "the phonons' Boltzmann equation with three-phonon, four-phonon and isotope scattering, and wave-like tunnelling between branches, on forces from r²SCAN", "program": "The DFT code, phono3py 4.13 and FourPhonon 1.3, with our own scripts for the force constants", "known_error": "In our tests near 300 K, some in PBEsol, crystals that were too anharmonic for this method or had imaginary modes came out at 0.3 to 4 times the measured value."}, "notes": ["The crystal is taken as perfectly ordered, and any mixing of its elements on one kind of site, as in a solid solution, would usually lower the conductivity, and greatly if their masses differ widely.", "Wavevectors q are in the reciprocal axes of the conventional cell.", "The remaining notes are on the crystal's structure and ground state.", "The gap in r²SCAN is typically 20 to 30% too narrow, by our tests."], "caution": "Some of these results are doubtful; see the notes after them.", "structure": {"cell": {"a": 7.552}, "sites": [["Mg", "4a", 0, 0, 0], ["N", "8c", 0.3227, 0.3227, 0.3227], ["O", "24d", 0.0617, 0.705, 0.3243]], "relaxed_in": "r²SCAN", "starting_structure": "a calculated one from the Materials Project"}, "values": {"conductivity_W_per_m_K": null}, "ground_state": {"method": "r²SCAN", "program": "dft", "energy_above_hull_meV_per_atom": 0, "magnetic_order": "none"}, "notes_on_the_results": {"notes": ["The conductivity isn't settled, since the calculation gives its phonons a mean width of 25.3% of their frequencies, counting none as over 100%, which is too wide for the method, whose limit is 8%. That width may be the method's error, since the crystal has stiff bonds, with phonons up to 1509 cm⁻¹, and where such bonds swing, as in a molecular ion, this method can overstate four-phonon scattering. Without four-phonon scattering, whose calculated rates are unsure once they are so high, the mean width would be 4.5%. The fitted force constants give no imaginary phonon.", "The solution itself came to 1.02 W/(m K), as a mean over directions. That and the figures below may be far off, and count as no values. In our tests, crystals that were too anharmonic mostly came out at 0.4 to 0.9 times their measured conductivities, but CuI at 4 times. The force constants were fitted to the forces in 40 randomly displaced supercells, with Born charges found by perturbation theory with r²SCAN.", "The heat capacity is 2.81 MJ/(m³ K). In displacements as large as classical thermal motion's, the cubic forces are 17% of the harmonic ones. The strongest bonds set that figure, which says little of a loosely held atom. Over all the modes, most of which carry little heat, the phonons' widths are on average 25.3% of their frequencies, and would be 4.5% without four-phonon scattering. Four-phonon collisions make 63% of the scattering of those that carry the heat.", "Half of the heat is carried by phonons below 50 cm⁻¹, and nine tenths below 237, in a spectrum that reaches 1509 and whose widest gap runs from 391 to 753. Half is carried by free paths of over 1.7 nm, in modes that hold 0.71% of the heat capacity. Half is carried by phonons that are faster than 2.4 km/s, and half by those that live longer than 0.64 ps. These medians follow whichever modes still carry the heat, so more scattering can raise them.", "By frequency, in steps of 50 cm⁻¹ from zero, the shares of the heat are 49, 30, 6, 3, 2, 0 and 6%, with 3% above 350. By branch, counted from the lowest at each wavevector, the first 6 carry 27, 15, 25, 3, 3 and 2%, and the other 102 together 25%.", "These are the 8 modes with the largest shares of the heat on this mesh of 125 wavevectors, each with its number of equivalent wavevectors, its frequency, speed and lifetime, and their joint share: branch 3 at q = (1/5, 0, 0), ×6, 41 cm⁻¹, 4.6 km/s, 1.4 ps, 12.8%; branch 3 at q = (1/5, 1/5, 0), ×12, 63 cm⁻¹, 4.5 km/s, 0.64 ps, 9.1%; branch 1 at q = (1/5, 0, 0), ×6, 26 cm⁻¹, 2.8 km/s, 2.2 ps, 7.0%; branch 1 at q = (1/5, 1/5, 0), ×12, 22 cm⁻¹, 1.8 km/s, 2.9 ps, 6.9%; branch 2 at q = (1/5, 1/5, 0), ×12, 37 cm⁻¹, 2.9 km/s, 0.76 ps, 4.4%; branch 1 at q = (2/5, 0, 1/5), ×12, 44 cm⁻¹, 3.2 km/s, 0.73 ps, 4.1%; branch 1 at q = (2/5, 1/5, 1/5), ×24, 47 cm⁻¹, 2.5 km/s, 0.58 ps, 3.8%; branch 2 at q = (2/5, 1/5, 1/5), ×24, 52 cm⁻¹, 2.2 km/s, 0.74 ps, 3.6%. The modes nearest Γ also stand for the longer waves that the mesh misses, so their shares, and those of the lowest frequencies, depend on the mesh. The four-phonon rates are sampled at random, so the lifetime and share of a mode that is scattered mostly that way can be far off.", "It would be 53% higher without four-phonon scattering, the same with one isotope of each element, and the same by relaxation times. Tunnelling between modes gives 80% of it, or 0.81 W/(m K), which is left out of the shares of the heat above. Our own correction for the longest sound waves, which phono3py's mesh samples poorly, gives 4% of the conductivity. In grains of 100 nm, whose walls scatter every phonon, it is 1.01 W/(m K), or 99% as much. That includes 0.81 W/(m K) of tunnelling, which was calculated again with the walls' scattering added to the modes' widths. Of the heat in those grains, tunnelling aside, half is carried below 51 cm⁻¹ and nine tenths below 303, and the lowest three branches carry 67%. Tunnelling isn't calculated again for the mean values without four-phonon scattering and with one isotope of each element, but is held at 0.81 W/(m K).", "By the fitted force constants, the lowest optical mode at Γ is 80 cm⁻¹, with 74% of its kinetic energy on O, 16% on Mg and 10% on N; and the lowest mode of the waves that double the cell, at M, is 56 cm⁻¹, with 70% of its kinetic energy on O, 15% on Mg and 15% on N. A mode can be low because its atoms are heavy, so these shares needn't show which atom is held most loosely.", "At 600 K its phonons are strongly damped. Heat then also shifts their frequencies, which is left out, and can change the value by a third or more. The widths and the four-phonon share may be too high, and the conductivity too low, since the crystal has stiff bonds, with phonons up to 1509 cm⁻¹, and where such bonds swing, as in a molecular ion, this method can overstate four-phonon scattering.", "A separate calculation of its harmonic spectrum, by frozen waves, found no imaginary mode at its own wavevectors.", "The remaining notes are on the crystal's structure and ground state.", "An estimate puts this formula's other structure higher. It rests on a stored DFT result in the DFT code's r²SCAN+rVV10, shifted by a fit to the scale of the DFT code's r²SCAN. Only the shift depends on a structure that a learned potential relaxed."]}, "run_times": {"this_property": ["Drawing of randomly displaced supercells: 3 s on 4 vCPUs (Intel Xeon).", "r²SCAN single point, 44 runs: from 9 s (108 atoms, 4 k-points) to 26 s (180 atoms, 4 k-points) on 16 vCPUs (AMD EPYC), summing to 10 min.", "r²SCAN DFPT permittivity and Born charges with their ground state (36 atoms, 3×3×3 k-mesh, further k-points of its own for the field's response): 18 s on 16 vCPUs (AMD EPYC).", "phono3py and FourPhonon, phonon Boltzmann transport with three-phonon scattering and randomly sampled four-phonon processes, after a fit of force constants to given forces (36 atoms, 125 three-phonon q-points): 1.9 min on 16 vCPUs (Intel Xeon).", "Together these used 3.4 vCPU-hours."]}}